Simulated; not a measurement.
{"formula": "La3Co4", "space_group": "Immm", "property": "Bader charges", "method": {"name": "r²SCAN, with Bader's analysis of the density", "program": "our DFT code", "known_error": "In our tests on over 100 crystals, our DFT code's and VASP's mean charges of an element differed by 0.01 e in the median, and by about 0.3 e at most, in perchlorates, where our DFT code's match a calculation with all the electrons."}, "notes": ["Sites are numbered by element in the order of the structure's list, and are given only where an element's atoms differ by 0.05 e or more.", "A Bader charge is not an oxidation state: in a salt it's usually smaller, and in an alloy it also counts how the atoms share the space.", "Our own script averages the atoms' charges, and gives any maximum of the density on a bond between two like atoms of a non-metal or metalloid to those atoms.", "Electrons between the atoms, as in an electride, count as an atom's unless the density has a maximum there.", "The remaining notes are on the crystal's structure and ground state.", "r²SCAN puts the magnetic metals Cr, Fe and Co too low in energy beside many of their compounds, so one that has been made can seem unstable, most of all where that element is among its competing phases.", "r²SCAN can give a metal moments that are too large, or that the real one lacks, and can choose the wrong order."], "caution": "The crystal's structure or ground state is in some doubt; see the notes after the results.", "values": {"mean_charges_e": {"La": 1.2, "Co": -0.9}, "charges_of_unlike_sites_e": {"La1": 1.39, "La2": 1.11, "Co1": -0.74, "Co2": -1.07}, "mean_basin_volumes_Å3": {"La": 24.2, "Co": 20.2}}, "structure": {"cell": {"a": 4.017, "b": 4.379, "c": 17.447}, "sites": [["La", "2a", 0, 0, 0], ["La", "4j", 0.5, 0, 0.186], ["Co", "4i", 0, 0, 0.4333], ["Co", "4j", 0.5, 0, 0.3709]], "relaxed_in": "r²SCAN", "starting_structure": "a calculated one from the Alexandria database"}, "ground_state": {"method": "r²SCAN", "program": "our DFT code", "energy_above_hull_meV_per_atom": 91, "magnetic_order": "antiferromagnetic"}, "notes_on_the_results": {"notes": ["The remaining notes are on the crystal's structure and ground state.", "In its magnetic order, a distortion strains the crystal by up to 0.4% and shifts atoms by up to 0.04 Å, which is averaged out in the structure that is given."]}, "run_times": {"this_property": ["Our DFT code, r²SCAN single point with Bader charges (14 atoms, 288 k-points, spin-polarised): 57 s on 16 vCPUs (AMD EPYC)."]}}